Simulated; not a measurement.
{"formula": "Ag2GeS3", "space_group": "Cmc2_1", "property": "surface energy and band edges", "of": {"face": "(1 1 0)", "termination": "Ag, with S at 0.19 Å beneath it as cut"}, "method": {"name": "r²SCAN on a slab", "program": "dft"}, "notes": ["The cut parts a slightly buckled plane of atoms, and a face that ends in the whole plane can have very different values.", "The cut breaks 13.5 Ag–S (2.52 to 2.59 Å) bonds per nm², for the two new faces together.", "The slab is bare and stoichiometric. A learned potential (PET-OMat) chose its cut and starting positions, from which r²SCAN relaxed it.", "The remaining notes are on the crystal's structure and ground state.", "r²SCAN puts Cu's and Ag's filled d levels too high, so such a compound's gap is typically 0.6 to 1.1 eV too narrow, and can close."], "caution": "Some of these results are doubtful; see the notes after them.", "structure": {"cell": {"a": 11.823, "b": 7.039, "c": 6.45}, "sites": [["Ag", "8b", 0.1553, 0.1472, 0], ["Ge", "4a", 0, 0.3411, 0.4718], ["S", "4a", 0, 0.3587, 0.8354], ["S", "8b", 0.1563, 0.196, 0.389]], "relaxed_in": "r²SCAN", "starting_structure": "a calculated one from the Materials Project", "slab": {"atoms": 24, "thickness_A": 12.1, "surface_cell": {"a": 6.45, "b": 6.88, "gamma": 90.0}}}, "values": {"surface_energy_J_per_m2": null, "ionisation_energy_eV": null, "electron_affinity_eV": null}, "ground_state": {"method": "r²SCAN", "program": "dft", "energy_above_hull_meV_per_atom": 0, "magnetic_order": "none"}, "notes_on_the_results": {"notes": ["More than 3.5 Å below the face, neighbouring atoms move 0.5 Å against each other as the slab relaxes, so it may no longer be a piece of this crystal. So its figures are unreliable, and none is given as a value."], "on_the_method": {"known_error": "None applies, since it gives no value."}}, "run_times": {"this_property": ["The learned potential PET-OMat, first guess at the structure, which DFT may not use (12 atoms): 11 s on 4 vCPUs (AMD EPYC).", "The learned potential PET-OMat, screening and relaxations of candidate slabs, 3 runs (at most 128 atoms): from 49 s (1 face) to 6.1 min (12 faces) on 16 vCPUs, summing to 8.0 min.", "r²SCAN relaxation in a fixed cell, 7 runs (cell with vacuum): from 63 s (24 atoms, 16 k-points, 5 steps) to 3.4 min (36 atoms, 8 k-points, 6 steps) on 16 vCPUs, summing to 16 min.", "r²SCAN single point, 7 runs: from 24 s (12 atoms, 150 k-points) to 79 s (36 atoms, 6 k-points, cell with vacuum) on 4 vCPUs (AMD EPYC), summing to 5.0 min.", "r²SCAN single point, 6 runs (cell with vacuum): from 21 s (24 atoms, 25 k-points) to 78 s (60 atoms, 15 k-points) on 16 vCPUs, summing to 3.4 min.", "r²SCAN single point with band energies, 3 runs (cell with vacuum): from 71 s (36 atoms, 25 k-points, bands at 16 k-points) to 8.6 min (60 atoms, 15 k-points, bands at 14 k-points) on 16 vCPUs (AMD EPYC), summing to 11 min.", "r²SCAN single point with band energies, 2 runs (12 atoms, bands at 1 k-point): 13 s (64 k-points) and 17 s (105 k-points) on 4 vCPUs (AMD EPYC).", "HSE06 single point with band energies (12 atoms, 64 k-points, bands at 1 k-point): 93 s on 16 vCPUs (AMD EPYC).", "HSE06 single point, 3 runs (cell with vacuum): from 3.5 min (24 atoms, 9 k-points) to 14 min (36 atoms, 6 k-points) on 16 vCPUs, summing to 22 min.", "Together these used 17 vCPU-hours.", "These runs were for 4 cuts of its faces together."]}}